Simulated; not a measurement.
{"formula": "Sc3CrAl3Ge2", "space_group": "P-62m", "property": "Bader charges", "method": {"name": "r²SCAN, with Bader's analysis of the density", "program": "our DFT code", "known_error": "In our tests on over 100 crystals, our DFT code's and VASP's mean charges of an element differed by 0.01 e in the median, and by about 0.3 e at most, in perchlorates, where our DFT code's match a calculation with all the electrons."}, "notes": ["Sites are numbered by element in the order of the structure's list, and are given only where an element's atoms differ by 0.05 e or more.", "A range is over the atoms of one site, which the magnetic order or its distortion makes unlike.", "A Bader charge is not an oxidation state: in a salt it's usually smaller, and in an alloy it also counts how the atoms share the space.", "Our own script averages the atoms' charges, and gives any maximum of the density on a bond between two like atoms of a non-metal or metalloid to those atoms.", "Electrons between the atoms, as in an electride, count as an atom's unless the density has a maximum there.", "The remaining notes are on the crystal's structure and ground state.", "r²SCAN puts the magnetic metals Cr, Fe and Co too low in energy beside many of their compounds, so one that has been made can seem unstable, most of all where that element is among its competing phases.", "A non-collinear magnetic order, of which none was calculated, may be lower.", "r²SCAN can give a metal moments that are too large, or that the real one lacks, and can choose the wrong order."], "caution": "The crystal's structure or ground state is in some doubt; see the notes after the results.", "structure": {"cell": {"a": 6.701, "c": 4.082}, "sites": [["Sc", "3f", 0.4165, 0, 0], ["Cr", "1a", 0, 0, 0], ["Al", "3g", 0.7585, 0, 0.5], ["Ge", "2d", "1/3", "2/3", 0.5]], "relaxed_in": "r²SCAN", "starting_structure": "a calculated one from the Alexandria database"}, "values": {"mean_charges_e": {"Sc": 1.48, "Cr": -1.36, "Al": 0.57, "Ge": -2.4}, "charges_of_unlike_sites_e": {"Al": {"from": 0.52, "to": 0.62}}, "mean_basin_volumes_Å3": {"Sc": 11.8, "Cr": 21.9, "Al": 14.1, "Ge": 29.5}}, "ground_state": {"method": "r²SCAN", "program": "our DFT code", "energy_above_hull_meV_per_atom": 20, "magnetic_order": "antiferromagnetic"}, "notes_on_the_results": {"notes": ["The remaining notes are on the crystal's structure and ground state.", "In its magnetic order, a distortion shifts atoms by up to 0.03 Å, which is averaged out in the structure that is given."]}, "run_times": {"this_property": ["Our DFT code, r²SCAN single point with Bader charges (36 atoms, 192 k-points, spin-polarised): 2.8 min on 16 vCPUs (AMD EPYC)."]}}